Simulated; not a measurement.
{"reaction": "PH2(SMe) → PH + MeSH", "what": "Reductive elimination of H–SMe from (methanethiolato)phosphine, in the gas", "ligands": {"SMe": "methanethiolato"}, "about": "Each species is calculated as one uncharged molecule in vacuum, in its lowest form found, whatever its form in a real solid, liquid or vapour. Molecules are chosen to fill series, and some have never been made.", "series": ["Reductive elimination of H–SMe from MH2(SMe), in the gas", "Reductive elimination of H–X from PH2X, in the gas"], "method": {"program": "The DFT code, in Gaussian basis sets, with all electrons and scalar relativity (X2C).", "structures": "Shapes, conformers and spins were searched with the learned potential OrbMol-v2. The lowest few of each spin were then relaxed in PBE0-D3(BJ), which also gave the harmonic vibrations. That used x2c-TZVPPall on C and H, and the energies' basis on other atoms.", "energies": "Single points on those structures, each with a search for lower electronic states, in x2c-TZVPPall (quadruple zeta from K on) with added diffuse functions, and with no counterpoise correction. Open shells are unrestricted, and so is a singlet where that lowers it. Each species has the spin that is lowest in ωB97M-V, which is the main method. ωB97M(2) is a double hybrid.", "CCSD(T)": "On restricted Hartree–Fock orbitals, in x2c-TZVPPall, plus MP2's change on going to x2c-QZVPPall with added diffuse functions. Hf to Hg instead have cc-pwCVTZ-PP and cc-pwCVQZ-PP, with core potentials. The valence is correlated, with any shells just under it, and the rest is frozen. It isn't extrapolated to a complete basis.", "thermal_terms": "An ideal gas at 1 bar, of rigid rotors with PBE0-D3(BJ)'s unscaled harmonic vibrations. The entropy of modes under about 100 cm⁻¹ is damped by Grimme's formula. Only one conformer counts, so entropies and free energies of floppy molecules are rough. All the methods share these terms, and the spin–orbit shift.", "charges_and_bond_orders": "Intrinsic charges and spin populations come from the DFT code's own form of intrinsic atomic orbitals, and bond orders are Wiberg–Mayer indices in similar orbitals.", "spin_orbit_coupling": "Only degenerate radicals' first-order lowering is counted, from their PBE0 orbitals, or for a free atom from the DFT code's built-in PBE atom."}, "check_against_measurements": "This reaction counts as unchecked, as the check had too few cases like it. On 16 measured enthalpies of reductive elimination (of H2, CH4, SiH4 or a halogen, mostly from groups 13 and 14), ωB97M-V is off by a mean of 11 kJ/mol (3.7%), and passes the marks that were set beforehand.", "check_of_the_search": "Of 139 random reactions that were searched again, with 2.5 times the effort and other random starts, 0 of 263 species and 2 of 32 saddles came out over 4 kJ/mol lower. The largest fall in a barrier was 41 kJ/mol (13%). The reaction enthalpies moved by a mean of 0.1 kJ/mol (0.04%). That leaves out 1 whose repeat hadn't ended.", "products_less_reactants": {"enthalpy_at_298_K_kJ_per_mol": {"ωB97M-V": 236.6, "PBE0-D3(BJ)": 232.6, "r²SCAN-D4": 227.0, "ωB97M(2)": 229.8, "CCSD(T)": 220.2}, "agreement": "The 5 values agree on its sign. They span 16 kJ/mol, or 7% of ωB97M-V's.", "its_parts_kJ_per_mol": {"ωB97M-V electronic energy": 245.4, "spin–orbit shift": 0.0, "PBE0-D3(BJ) zero-point energy": -13.6, "heating to 298 K": 4.8}, "PBE0-D3(BJ)_entropy_at_298_K_J_per_mol_K": 150, "ωB97M-V_Gibbs_energy_at_1_bar_kJ_per_mol": {"298 K": 192, "500 K": 162, "700 K": 132}, "D3(BJ)_dispersion's_part_of_PBE0's_value_kJ_per_mol": 7.6}, "barrier": {"path": "One step, in the reactant's spin, in which a hydrogen moves from the centre to the ligand, which leaves. No other mechanism was searched, and one may be faster. No saddle in the product's spin was searched, nor the crossing to it, so the real rate may be higher or lower by powers of ten.", "search": "It's the lowest found in 16 tries with the learned potential OrbMol-v2, refined in PBE0-D3(BJ). It was followed downhill to both sides in PBE0-D3(BJ) too.", "check_against_measurements": "This reaction counts as unchecked, as the check had too few cases like it. A check on 9 measured activation energies (of β-hydride elimination from alkyls of B, Al and Ga, and of the decay of SiH4, Si2H6 and GeH4) missed its marks, as only 5 gave a saddle in PBE0. With ωB97M-V added for such saddles, 9 of the same cases give one, and ωB97M-V is off by a mean of 10 kJ/mol (6.3%), and most on Si2H6, whose saddle lies under its products. Its changes between like molecules are 83% off, and too few are clear for a verdict.", "notes": ["The saddle is a singlet, and leads to products of that spin or to their complex. Reaching the triplet product needs a change of spin, and a saddle in that spin may lie lower.", "In enthalpy the saddle lies below the separate products, so parting those takes more than this barrier."], "from_the_separate_reactants_to_the_saddle_without_tunnelling": {"enthalpy_at_298_K_kJ_per_mol": {"ωB97M-V": 224.8, "PBE0-D3(BJ)": 214.5, "r²SCAN-D4": 210.8, "ωB97M(2)": 226.5, "CCSD(T)": 222.3}, "agreement": "The 5 values agree on its sign. They span 16 kJ/mol, or 7% of ωB97M-V's.", "its_parts_kJ_per_mol": {"ωB97M-V electronic energy": 233.4, "spin–orbit shift": 0.0, "PBE0-D3(BJ) zero-point energy": -8.6, "heating to 298 K": 0.0}, "PBE0-D3(BJ)_entropy_at_298_K_J_per_mol_K": 7, "ωB97M-V_Gibbs_energy_at_1_bar_kJ_per_mol": {"298 K": 223, "500 K": 222, "700 K": 221}, "D3(BJ)_dispersion's_part_of_PBE0's_value_kJ_per_mol": -0.2}, "saddle_in_PBE0-D3(BJ)": {"imaginary_wavenumber_cm⁻¹": 944, "breaking": [{"bond": "P–H", "length_Å": 1.893, "order": 0.24}, {"bond": "P–S", "length_Å": 2.215, "order": 0.94}], "forming": [{"bond": "S–H", "length_Å": 1.427, "order": 0.71}], "moving_hydrogen's_intrinsic_charge_e": 0.17, "centre's_intrinsic_charge_e": -0.35, "atoms_Å": "P 0.000 0.000 0.000; H -0.238 0.944 -1.624; H 1.253 0.212 -0.655; C -0.134 -1.449 -2.863; S -1.044 -0.190 -1.944; H 0.889 -1.115 -3.019; H -0.629 -1.618 -3.820; H -0.132 -2.351 -2.250"}}, "rates": {"method": "Transition-state theory for this one path, with no tunnelling or recrossing. It's capped where the step or its reverse would outrun the collisions of hard spheres 5 Å across. No saddle in the product's spin was searched, nor the crossing to it, so the real rate may be higher or lower by powers of ten. It's the forward rate alone, in the high-pressure limit, so a small molecule at a reactor's pressure can be far slower, and a surface far faster. The rates aren't checked against measurements, and an error of 10 kJ/mol changes one 8-fold at 300 °C. The methods share their entropies, whose error can be tenfold too, and isn't in the spread.", "200 °C": {"log10_of_the_rate_per_s": {"ωB97M-V": -11.5, "PBE0-D3(BJ)": -10.3, "r²SCAN-D4": -9.9, "ωB97M(2)": -11.7, "CCSD(T)": -11.2}, "spread_across_methods_in_powers_of_ten": 1.7, "in_ωB97M-V": {"set_by": "the saddle", "ΔH_kJ_per_mol": 224, "log10_of_the_prefactor_of_exp(−ΔH/RT)_per_s": 13.3}}, "300 °C": {"log10_of_the_rate_per_s": {"ωB97M-V": -7.1, "PBE0-D3(BJ)": -6.1, "r²SCAN-D4": -5.8, "ωB97M(2)": -7.2, "CCSD(T)": -6.9}, "spread_across_methods_in_powers_of_ten": 1.4, "in_ωB97M-V": {"set_by": "the saddle", "ΔH_kJ_per_mol": 224, "log10_of_the_prefactor_of_exp(−ΔH/RT)_per_s": 13.3}}, "400 °C": {"log10_of_the_rate_per_s": {"ωB97M-V": -4.0, "PBE0-D3(BJ)": -3.2, "r²SCAN-D4": -2.9, "ωB97M(2)": -4.1, "CCSD(T)": -3.8}, "spread_across_methods_in_powers_of_ten": 1.2, "in_ωB97M-V": {"set_by": "the saddle", "ΔH_kJ_per_mol": 224, "log10_of_the_prefactor_of_exp(−ΔH/RT)_per_s": 13.4}}}, "species": [{"species": "PH2(SMe)", "name": "(methanethiolato)phosphine", "formula": "CH5PS", "spin": "singlet", "starts_relaxed": {"by the learned potential": 24, "by DFT, until clearly higher": 4}, "in_PBE0-D3(BJ)": {"bonds_to_the_centre": [{"ligand": "H", "count": 2, "distances_Å": {"P–H": 1.423}, "bond_order": 0.96, "relaxed_force_constant_N_per_m": 321, "ligand's_intrinsic_charge_e": -0.02}, {"ligand": "SMe", "count": 1, "distances_Å": {"P–S": 2.095}, "bond_order": 1.04, "relaxed_force_constant_N_per_m": 235, "ligand's_intrinsic_charge_e": -0.1}], "angles_degrees": {"H–P–H": [93], "H–P–S": [99]}, "centre's_charge_e": {"intrinsic": 0.14, "Bader": 1.38}, "dipole_moment_D": 2.06, "highest_filled_level_eV": -6.97, "orbital_gap_eV": 6.59, "zero_point_energy_kJ_per_mol": 148.9, "entropy_at_298_K_J_per_mol_K": 300, "strongest_harmonic_infrared_bands_[cm⁻¹,km/mol]": [[802, 29], [982, 17], [1121, 29], [2370, 110], [3054, 18]], "atoms_Å": "P 0.000 0.000 0.000; H 0.882 0.630 -0.921; H 0.915 -1.052 0.282; C -0.092 -1.791 -2.503; S -1.243 -0.996 -1.360; H 0.519 -1.045 -3.012; H -0.690 -2.328 -3.239; H 0.547 -2.497 -1.974"}}, {"species": "PH", "name": "phosphorus monohydride", "formula": "HP", "spin": "triplet", "⟨S²⟩_in_ωB97M-V": 2.004, "spins_tried": ["singlet", "triplet"], "starts_relaxed": {"by the learned potential": 18, "by DFT, until clearly higher": 2}, "in_PBE0-D3(BJ)": {"bonds_to_the_centre": [{"ligand": "H", "count": 1, "distances_Å": {"P–H": 1.427}, "bond_order": 1.0, "relaxed_force_constant_N_per_m": 323, "ligand's_intrinsic_charge_e": 0.02}], "centre's_charge_e": {"intrinsic": -0.02, "Bader": 0.52}, "centre's_intrinsic_spin_population": 2.04, "dipole_moment_D": 0.44, "highest_filled_level_eV": -7.4, "orbital_gap_eV": 4.52, "zero_point_energy_kJ_per_mol": 14.2, "entropy_at_298_K_J_per_mol_K": 196, "strongest_harmonic_infrared_bands_[cm⁻¹,km/mol]": [[2372, 63]], "atoms_Å": "P 0.000 0.000 0.000; H -0.622 0.498 1.184"}}, {"species": "MeSH", "name": "methanethiol", "formula": "CH4S", "smiles": "CS", "spin": "singlet"}], "run_times": ["search over shapes, conformers and spins, with the learned potential OrbMol-v2, 3 runs (2 to 8 atoms): 16 to 26 s each on 4 vCPUs (AMD EPYC).", "PBE0-D3(BJ) relaxations and vibrations, in the DFT code, 3 runs (2 to 8 atoms): 7 to 59 s each on 4 vCPUs (AMD EPYC).", "single points in four functionals, with PBE0's charges and bond orders, in the DFT code, 4 runs (2 to 8 atoms): 8 to 60 s each on 4 vCPUs (AMD EPYC).", "CCSD(T) in a triple-zeta basis, and MP2 in a quadruple-zeta one, in the DFT code, 2 runs (8 atoms): 15 s each on 8 vCPUs (AMD EPYC).", "CCSD(T) in a triple-zeta basis, and MP2 in a quadruple-zeta one, in the DFT code, 2 runs (2 to 6 atoms): 4 to 13 s each on 4 vCPUs (AMD EPYC).", "search for the saddle point, with the learned potential OrbMol-v2 (8 atoms): 53 s on 4 vCPUs (Intel Xeon).", "PBE0-D3(BJ) saddle search and vibrations, in the DFT code (8 atoms): 106 s on 4 vCPUs (Intel Xeon)."]}